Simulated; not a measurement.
{"formula": "La8Ir3PdTe4", "space_group": "R-3m", "property": "relaxed structure and formation energy", "method": {"name": "r²SCAN+rVV10", "program": "our DFT code"}, "notes": ["A learned potential took the relaxation's first steps, and DFT finished it. No distortion of lower symmetry was looked for, except any that an order of spins or orbitals brings, so the crystal may be unstable against one.", "The values with spin–orbit coupling rest on a further run, with no atom moved. All the others leave it out. In our tests on six compounds, our DFT code and VASP differed by 0.01 eV per atom on average in the coupling's effect on the formation energy.", "The hull is built from a list of measured and predicted phases of these elements, in the same method. Most of those were relaxed by a learned potential and then loosely by DFT, which in a few left the potential's cell as it was.", "In our tests the cohesive energies of 22 transition metals missed by 0.4 eV per atom on average, and a compound carries its elements' errors in proportion.", "The states at the Fermi level are averaged over about 0.1 eV.", "A label such as La1 counts that element's sites, in the structure's order.", "Our list of phases has no other structure of this formula, so none was compared."], "structure": {"cell": {"a": 8.565, "c": 22.81}, "sites": [["La", "6c", 0, 0, 0.2366], ["La", "18h", 0.1618, 0.8382, 0.0963], ["Ir", "9d", 0.5, 0, 0.5], ["Pd", "3b", 0, 0, 0.5], ["Te", "3a", 0, 0, 0], ["Te", "9e", 0.5, 0, 0]], "relaxed_in": "r²SCAN+rVV10", "before_relaxation": {"source": "a calculated one from the Alexandria database", "space_group": "R-3m", "cell": {"a": 8.615, "c": 22.931}, "sites": [["La", "6c", 0, 0, 0.2368], ["La", "18h", 0.1616, 0.8384, 0.0961], ["Ir", "9d", 0.5, 0, 0.5], ["Pd", "3b", 0, 0, 0.5], ["Te", "3a", 0, 0, 0], ["Te", "9e", 0.5, 0, 0]]}}, "values": {"formation_energy_eV_per_atom": -1.292, "energy_above_hull_meV_per_atom": 39, "cohesive_energy_eV_per_atom": 5.73, "band_gap_eV": 0.0, "states_at_fermi_level_per_eV_per_atom": 0.8, "unenhanced_sommerfeld_coefficient_mJ_per_K2_per_mol_of_atoms": 1.89, "density_g_per_cm3": 7.92, "volume_Å3_per_atom": 30.19, "magnetic_order": "none", "formation_energy_with_spin_orbit_eV_per_atom": -1.27, "band_gap_with_spin_orbit_eV": 0.0, "states_at_fermi_level_with_spin_orbit_per_eV_per_atom": 0.81, "dimensions_of_bonding": 3, "is_polar": false, "nearest_neighbours_Å": {"La–Ir": 2.92, "La–Pd": 3.01, "La–Te": 3.25}, "neighbours": {"La1": "3 Ir at 2.94 Å and 3 Te at 3.31 Å", "La2": "2 Ir at 2.92 Å, 1 Pd at 3.01 Å and 3 Te (1 at 3.25 and 2 at 3.33 Å)", "Ir": "6 La (4 at 2.92 and 2 at 2.94 Å) [octahedron, angles 86 to 94°]", "Pd": "6 La at 3.01 Å [octahedron, angles 86 to 94°]", "Te1": "6 La at 3.25 Å [TeLa₆ octahedron, angles 79 to 101°]", "Te2": "6 La (2 at 3.31 and 4 at 3.33 Å) [TeLa₆ octahedron, angles 80 to 100°]"}, "lowest_mixture_of_other_formulas": [{"formula": "La6IrTe5", "space_group": "C2/m", "share_of_atoms": 0.6, "formation_energy_eV_per_atom": -1.688, "structure_is_by_analogy": true}, {"formula": "La2IrPd", "space_group": "P2_1/m", "share_of_atoms": 0.25, "formation_energy_eV_per_atom": -0.82, "structure_is_from": "OQMD"}, {"formula": "LaIr", "space_group": "P6_3/mmc", "share_of_atoms": 0.15, "formation_energy_eV_per_atom": -0.748, "structure_is_from": "Alexandria"}], "energy_above_that_mixture_meV_per_atom": 39}, "notes_on_the_results": {"notes": ["Through its 3 Te, each La shares edges with 3 La, and corners with 9 La (La–Te–La 79 to 180°). That count leaves out Ir and Pd.", "The formation energy is relative to double hcp La, fcc Ir, fcc Pd (ferromagnetic in r²SCAN+rVV10, unlike the real metal; the moments lower that metal by about 10 meV per Pd atom) and trigonal Te.", "Weak moments appear on a coarse mesh of k-points, but not on the finest."], "on_the_method": {"known_error": "On compounds with a large volume per atom in our tests, it missed measured formation enthalpies by 0.06 eV per atom and volumes by 1.7% on average. Its competing phases and elements may have used any of our builds. Put on one zero, their energies agreed within 0.13 meV per atom in nine of ten, but about one magnetic run in fifty ended in another state."}}, "run_times": {"relaxation_and_ground_state": ["The learned potential PET-MAD, first guess at the structure, which DFT may not use (16 atoms): 11 s on 4 vCPUs (AMD EPYC).", "Our DFT code, r²SCAN+rVV10 single point, 2 runs (16 atoms): 35 s (4×4×4 k-mesh, light settings) and 47 s (25 k-points, spin-polarised) on 4 vCPUs (Intel Xeon).", "Our DFT code, r²SCAN+rVV10 single point, 9 runs (spin-polarised): from 9 s (16 atoms, 4×4×4 k-mesh, light settings) to 2.9 min (16 atoms, 448 k-points) on 16 vCPUs, summing to 6.2 min.", "Our DFT code, r²SCAN+rVV10 relaxation (16 atoms, 108 k-points, spin-polarised, 5 steps): 63 s on 16 vCPUs (Intel Xeon).", "Our DFT code, r²SCAN+rVV10 single point with band energies (16 atoms, 100 k-points, bands at 65 k-points): 86 s on 16 vCPUs (Intel Xeon).", "Our DFT code, r²SCAN+rVV10 single point with density of states (16 atoms, 50 k-points, 400-point k-mesh for the density of states): 26 s on 16 vCPUs (Intel Xeon).", "Our DFT code, r²SCAN+rVV10+SOC single point with density of states (16 atoms, 50 k-points, 400-point k-mesh for the density of states): 1.9 min on 16 vCPUs (AMD EPYC).", "Together these used 3.0 vCPU-hours."]}}